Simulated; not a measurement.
{"formula": "Y4RhSe2S", "space_group": "P2/m", "property": "electric field gradients and quadrupole couplings", "method": {"name": "r²SCAN", "program": "dft", "known_error": "In our tests on 74 crystals, 83 quadrupole couplings of various elements lay typically 10% from the measured ones, and within 25% four times in five, though small ones can be far off."}, "notes": ["The gradients are for atoms at rest. Vzz is the tensor's principal value of largest size. A coupling is the size of eQVzz/h, for the isotope's tabulated quadrupole moment Q (Stone, IAEA, INDC(NDS)-0833, 2021). A site's number counts its element's sites in the structure's order."], "caution": "Some of these results are doubtful; see the notes after them.", "values": {"sites": {"Y1": {"Vzz_1e21_V_per_m2": -3.37, "asymmetry": 0.24}, "Y2": {"Vzz_1e21_V_per_m2": 2.01, "asymmetry": 0.85}, "Rh": {"Vzz_1e21_V_per_m2": -8.8, "asymmetry": 0.24}, "Se1": {"Vzz_1e21_V_per_m2": 2.38, "asymmetry": 0.49}, "Se2": {"Vzz_1e21_V_per_m2": 2.84, "asymmetry": 0.66}, "S": {"Vzz_1e21_V_per_m2": -1.27, "asymmetry": 0.5, "Vzz_axis": "at 70° to its shortest bond (to Y)", "isotope": "33S", "quadrupole_coupling_size_MHz": 2.14, "highest_NQR_line_MHz": 1.11}}}, "structure": {"cell": {"a": 7.062, "b": 3.974, "c": 7.103, "beta": 109.2}, "sites": [["Y", "2m", 0.2517, 0, 0.7677], ["Y", "2n", 0.2324, 0.5, 0.2239], ["Rh", "1a", 0, 0, 0], ["Se", "1f", 0, 0.5, 0.5], ["Se", "1g", 0.5, 0, 0.5], ["S", "1e", 0.5, 0.5, 0]], "relaxed_in": "r²SCAN", "starting_structure": "a calculated one from the Alexandria database"}, "ground_state": {"method": "r²SCAN", "program": "dft", "energy_above_hull_meV_per_atom": 30, "magnetic_order": "none"}, "notes_on_the_results": {"notes": ["By Löwdin's projections, S's p orbital along the axis of Vzz holds 1.59 electrons, and the two across it 1.59 each on average. These counts move charge from anions to cations, so they compare only between sites with like neighbours, and to about 0.03 electron. In our tests an imbalance of under 0.2 electron followed the gradient poorly.", "At Y1, Y2, Rh, Se1 and Se2, a coarser mesh of k-points may change the gradient by up to a quarter, or by 0.04 × 10²¹ V/m² where it is small.", "Where the asymmetry is near 1, Vzz's sign and axis say little."]}, "run_times": {"this_property": ["r²SCAN single point with electric field gradients, 2 runs (8 atoms): 20 s (960 k-points) and 41 s (2,112 k-points) on 16 vCPUs (AMD EPYC).", "r²SCAN single point (8 atoms, 480 k-points): 13 s on 16 vCPUs (AMD EPYC).", "Together these used 20 vCPU-minutes."]}}